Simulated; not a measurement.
{"series": "on bare TiN(100): ZrL₄ dissociates at its bond to L", "what_changes": "the ligand L", "about": "These values are gathered from the members' own records, and the series may have further members that aren't given here. A pair of members is compared in the methods that have both. The methods disagree on it if two put it in opposite orders, each by more than any stated margin, and it's otherwise too close to tell if one is within that margin. Signs are counted likewise. A percentage is null where the mean size is within the margin. Agreement between methods doesn't show that they're right.", "quantities": [{"quantity": "the barrier from the lowest earlier minimum on the surface to the saddle, in eV", "methods_and_checks": ["Plane-wave PAW DFT on slabs in the DFT code, with no zero-point terms. A learned potential proposed the structures, r²SCAN+rVV10 converged them, and any other method is a single point on those. This sort of step missed our check against measurements. Against 10 barriers from the gas to the dissociation of H₂, CH₄ and NH₃ on elemental metals, derived from experiments, r²SCAN+rVV10 was off by 0.34 eV on average (55% of their mean size), and too low in 9. Of 24 differences over 0.3 eV between those cases, r²SCAN+rVV10 had the right sign in 24, and was off by 0.26 eV (35%) on average. Most of the references are for a rigid face, where ours relaxes. That of H₂ on Ru is on the way in from the gas, where ours is a later saddle. No precursor was checked. RPBE has no dispersion term, so can put a state that dispersion binds, as it does a large adsorbed molecule, far too high. The methods' agreement is therefore also counted without it."], "members": [{"member": "Cl", "note": "The program warned of one of its states in RPBE.", "r²SCAN+rVV10": 1.49, "rev-vdW-DF2": 1.42, "RPBE": 1.33}, {"member": "NEtMe", "note": "Only a later part of the step has a saddle."}, {"member": "NMe₂", "note": "Its own record lists a doubt. The program warned of one of its states in rev-vdW-DF2 and RPBE.", "r²SCAN+rVV10": 1.15, "rev-vdW-DF2": 1.1, "RPBE": 1.23}], "agreement": {"margin": 0.03, "all methods but RPBE": {"on_each_member's_sign": {"agree": 2, "disagree": 0}, "on_each_pair's_order": {"agree": 1, "disagree": 0}}, "all methods": {"on_each_member's_sign": {"agree": 2, "disagree": 0}, "on_each_pair's_order": {"agree": 1, "disagree": 0}}, "rev-vdW-DF2 against r²SCAN+rVV10": {"on_each_member's_sign": {"agree": 2, "disagree": 0}, "on_each_pair's_order": {"agree": 1, "disagree": 0}, "mean_difference": -0.06, "mean_absolute_difference_as_percent_of_the_mean_size": 4.5, "mean_absolute_difference_in_changes_between_members_as_percent_of_their_mean_size": 5.9}, "RPBE against r²SCAN+rVV10": {"on_each_member's_sign": {"agree": 2, "disagree": 0}, "on_each_pair's_order": {"agree": 1, "disagree": 0}, "mean_difference": -0.04, "mean_absolute_difference_as_percent_of_the_mean_size": 9.1, "mean_absolute_difference_in_changes_between_members_as_percent_of_their_mean_size": 70.6}}}, {"quantity": "the largest rise on the whole way from the reactants to the products, any desorption included, in eV", "methods_and_checks": ["Plane-wave PAW DFT on slabs in the DFT code, with no zero-point terms. A learned potential proposed the structures, r²SCAN+rVV10 converged them, and any other method is a single point on those. This sort of step missed our check against measurements. Against 10 barriers from the gas to the dissociation of H₂, CH₄ and NH₃ on elemental metals, derived from experiments, r²SCAN+rVV10 was off by 0.34 eV on average (55% of their mean size), and too low in 9. Of 24 differences over 0.3 eV between those cases, r²SCAN+rVV10 had the right sign in 24, and was off by 0.26 eV (35%) on average. Most of the references are for a rigid face, where ours relaxes. That of H₂ on Ru is on the way in from the gas, where ours is a later saddle. No precursor was checked. RPBE has no dispersion term, so can put a state that dispersion binds, as it does a large adsorbed molecule, far too high. The methods' agreement is therefore also counted without it."], "members": [{"member": "Cl", "note": "The program warned of one of its states in RPBE.", "r²SCAN+rVV10": 1.49, "rev-vdW-DF2": 1.42, "RPBE": 1.33}, {"member": "NEtMe", "note": "Only a later part of the step has a saddle."}, {"member": "NMe₂", "note": "Its own record lists a doubt. The program warned of one of its states in rev-vdW-DF2 and RPBE.", "r²SCAN+rVV10": 1.15, "rev-vdW-DF2": 1.1, "RPBE": 1.79}], "agreement": {"margin": 0.03, "all methods but RPBE": {"on_each_member's_sign": {"agree": 2, "disagree": 0}, "on_each_pair's_order": {"agree": 1, "disagree": 0}}, "all methods": {"on_each_member's_sign": {"agree": 2, "disagree": 0}, "on_each_pair's_order": {"agree": 0, "disagree": 1}}, "rev-vdW-DF2 against r²SCAN+rVV10": {"on_each_member's_sign": {"agree": 2, "disagree": 0}, "on_each_pair's_order": {"agree": 1, "disagree": 0}, "mean_difference": -0.06, "mean_absolute_difference_as_percent_of_the_mean_size": 4.5, "mean_absolute_difference_in_changes_between_members_as_percent_of_their_mean_size": 5.9}, "RPBE against r²SCAN+rVV10": {"on_each_member's_sign": {"agree": 2, "disagree": 0}, "on_each_pair's_order": {"agree": 0, "disagree": 1}, "mean_difference": 0.24, "mean_absolute_difference_as_percent_of_the_mean_size": 30.3, "mean_absolute_difference_in_changes_between_members_as_percent_of_their_mean_size": 235.3}}}, {"quantity": "the saddle's energy from the gas, in eV", "methods_and_checks": ["Plane-wave PAW DFT on slabs in the DFT code, with no zero-point terms. A learned potential proposed the structures, r²SCAN+rVV10 converged them, and any other method is a single point on those. This sort of step missed our check against measurements. Against 10 barriers from the gas to the dissociation of H₂, CH₄ and NH₃ on elemental metals, derived from experiments, r²SCAN+rVV10 was off by 0.34 eV on average (55% of their mean size), and too low in 9. Of 24 differences over 0.3 eV between those cases, r²SCAN+rVV10 had the right sign in 24, and was off by 0.26 eV (35%) on average. Most of the references are for a rigid face, where ours relaxes. That of H₂ on Ru is on the way in from the gas, where ours is a later saddle. No precursor was checked. RPBE has no dispersion term, so can put a state that dispersion binds, as it does a large adsorbed molecule, far too high. The methods' agreement is therefore also counted without it."], "members": [{"member": "Cl", "note": "The program warned of one of its states in RPBE.", "r²SCAN+rVV10": -2.37, "rev-vdW-DF2": -1.97, "RPBE": -0.21}, {"member": "NEtMe", "note": "Only a later part of the step has a saddle."}, {"member": "NMe₂", "note": "Its own record lists a doubt. The program warned of one of its states in rev-vdW-DF2 and RPBE.", "r²SCAN+rVV10": -2.04, "rev-vdW-DF2": -1.57, "RPBE": 1.79}], "agreement": {"margin": 0.03, "all methods but RPBE": {"on_each_member's_sign": {"agree": 2, "disagree": 0}, "on_each_pair's_order": {"agree": 1, "disagree": 0}}, "all methods": {"on_each_member's_sign": {"agree": 1, "disagree": 1}, "on_each_pair's_order": {"agree": 1, "disagree": 0}}, "rev-vdW-DF2 against r²SCAN+rVV10": {"on_each_member's_sign": {"agree": 2, "disagree": 0}, "on_each_pair's_order": {"agree": 1, "disagree": 0}, "mean_difference": 0.435, "mean_absolute_difference_as_percent_of_the_mean_size": 19.7, "mean_absolute_difference_in_changes_between_members_as_percent_of_their_mean_size": 21.2}, "RPBE against r²SCAN+rVV10": {"on_each_member's_sign": {"agree": 1, "disagree": 1}, "on_each_pair's_order": {"agree": 1, "disagree": 0}, "mean_difference": 3.0, "mean_absolute_difference_as_percent_of_the_mean_size": 135.8, "mean_absolute_difference_in_changes_between_members_as_percent_of_their_mean_size": 506.1}}}, {"quantity": "the adsorption energy, in eV", "methods_and_checks": ["Plane-wave PAW DFT on slabs in the DFT code, with no zero-point terms. A learned potential proposed the structures, r²SCAN+rVV10 converged them, and any other method is a single point on those. This sort of step missed our check against measurements. Against 10 barriers from the gas to the dissociation of H₂, CH₄ and NH₃ on elemental metals, derived from experiments, r²SCAN+rVV10 was off by 0.34 eV on average (55% of their mean size), and too low in 9. Of 24 differences over 0.3 eV between those cases, r²SCAN+rVV10 had the right sign in 24, and was off by 0.26 eV (35%) on average. Most of the references are for a rigid face, where ours relaxes. That of H₂ on Ru is on the way in from the gas, where ours is a later saddle. No precursor was checked. RPBE has no dispersion term, so can put a state that dispersion binds, as it does a large adsorbed molecule, far too high. The methods' agreement is therefore also counted without it."], "members": [{"member": "Cl", "note": "The program warned of one of its states in RPBE.", "r²SCAN+rVV10": -3.87, "rev-vdW-DF2": -3.38, "RPBE": -1.54}, {"member": "NEtMe", "note": "Its own record lists a doubt. Its path starts with one bond already parted, for which no saddle was located.", "r²SCAN+rVV10": -3.03, "rev-vdW-DF2": -2.48, "RPBE": 1.28}, {"member": "NMe₂", "note": "Its own record lists a doubt. The program warned of one of its states in rev-vdW-DF2 and RPBE.", "r²SCAN+rVV10": -3.19, "rev-vdW-DF2": -2.67, "RPBE": 0.56}], "agreement": {"margin": 0.03, "all methods but RPBE": {"on_each_member's_sign": {"agree": 3, "disagree": 0}, "on_each_pair's_order": {"agree": 3, "disagree": 0}}, "all methods": {"on_each_member's_sign": {"agree": 1, "disagree": 2}, "on_each_pair's_order": {"agree": 3, "disagree": 0}}, "rev-vdW-DF2 against r²SCAN+rVV10": {"on_each_member's_sign": {"agree": 3, "disagree": 0}, "on_each_pair's_order": {"agree": 3, "disagree": 0}, "mean_difference": 0.52, "mean_absolute_difference_as_percent_of_the_mean_size": 15.5, "mean_absolute_difference_in_changes_between_members_as_percent_of_their_mean_size": 7.1}, "RPBE against r²SCAN+rVV10": {"on_each_member's_sign": {"agree": 1, "disagree": 2}, "on_each_pair's_order": {"agree": 3, "disagree": 0}, "mean_difference": 3.46, "mean_absolute_difference_as_percent_of_the_mean_size": 103.0, "mean_absolute_difference_in_changes_between_members_as_percent_of_their_mean_size": 235.7}}}, {"quantity": "the reaction energy, in eV", "methods_and_checks": ["Plane-wave PAW DFT on slabs in the DFT code, with no zero-point terms. A learned potential proposed the structures, r²SCAN+rVV10 converged them, and any other method is a single point on those. This sort of step missed our check against measurements. Against 10 barriers from the gas to the dissociation of H₂, CH₄ and NH₃ on elemental metals, derived from experiments, r²SCAN+rVV10 was off by 0.34 eV on average (55% of their mean size), and too low in 9. Of 24 differences over 0.3 eV between those cases, r²SCAN+rVV10 had the right sign in 24, and was off by 0.26 eV (35%) on average. Most of the references are for a rigid face, where ours relaxes. That of H₂ on Ru is on the way in from the gas, where ours is a later saddle. No precursor was checked. RPBE has no dispersion term, so can put a state that dispersion binds, as it does a large adsorbed molecule, far too high. The methods' agreement is therefore also counted without it."], "members": [{"member": "Cl", "note": "The program warned of one of its states in RPBE.", "r²SCAN+rVV10": -2.44, "rev-vdW-DF2": -2.03, "RPBE": -0.32}, {"member": "NEtMe", "note": "Its own record lists a doubt.", "r²SCAN+rVV10": -2.78, "rev-vdW-DF2": -2.31, "RPBE": 1.2}, {"member": "NMe₂", "note": "Its own record lists a doubt. The program warned of one of its states in rev-vdW-DF2 and RPBE.", "r²SCAN+rVV10": -2.71, "rev-vdW-DF2": -2.24, "RPBE": 0.87}], "agreement": {"margin": 0.03, "all methods but RPBE": {"on_each_member's_sign": {"agree": 3, "disagree": 0}, "on_each_pair's_order": {"agree": 3, "disagree": 0}}, "all methods": {"on_each_member's_sign": {"agree": 1, "disagree": 2}, "on_each_pair's_order": {"agree": 0, "disagree": 3}}, "rev-vdW-DF2 against r²SCAN+rVV10": {"on_each_member's_sign": {"agree": 3, "disagree": 0}, "on_each_pair's_order": {"agree": 3, "disagree": 0}, "mean_difference": 0.45, "mean_absolute_difference_as_percent_of_the_mean_size": 17.0, "mean_absolute_difference_in_changes_between_members_as_percent_of_their_mean_size": 17.6}, "RPBE against r²SCAN+rVV10": {"on_each_member's_sign": {"agree": 1, "disagree": 2}, "on_each_pair's_order": {"agree": 0, "disagree": 3}, "mean_difference": 3.23, "mean_absolute_difference_as_percent_of_the_mean_size": 122.1, "mean_absolute_difference_in_changes_between_members_as_percent_of_their_mean_size": 547.1}}}]}